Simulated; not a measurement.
{"material": "amorphous Zr₄₃Mg₂₃Ta₂₂Si₁₂ oxide", "family": "amorphous high-κ oxides", "design": {"base": "Zr", "second": "Mg", "second_percent": 23, "third": "Si", "third_percent": 12, "fourth": "Ta", "fourth_percent": 22, "nitrogen": 0}, "nominal_atomic_percent": {"Mg": 7.99, "O": 65.28, "Si": 4.17, "Ta": 7.64, "Zr": 14.93}, "method": "One cell of this glass, which learned potentials quenched from the melt and DFT then relaxed. One cell's values scatter about the glass's. Springs kept the hot anions from pairing. So fast a quench leaves more disorder than a real glass has, and the composition may really crystallise or unmix. VASP then calculated the cells in r²SCAN+rVV10 at one k-point, without spin. A cell counts as relaxed if no force is over 0.15 eV/Å. A learned potential proposes how the ions follow a strain or a field, and directions in which it slides are pinned. That can leave one cell's modulus a fifth too high. The moduli are Voigt's averages, an upper bound. Neighbours are counted within 1.32 times the cation's usual distance to its three nearest anions, and their means are over the cations. The mean bond length averages each kind of bond's median. The formation energy is from the elements' crystals and molecules, whose runs had their own cutoff and k-meshes, with no correction. The electrons' responses are plain r²SCAN's. The spectrum is of independent electrons on a finer mesh, with the empty bands raised by HSE06's shift. Tauc's line is fitted where α is 30,000 to 200,000 per cm, and no gap is given where it ends well below the cells' lowest transitions. The index is at 633 nm, from ε∞ in a finite field, with that spectrum's dispersion.", "check_against_measurements": {"summary": "Against measurements on dense films and bulk glasses of oxides and oxynitrides, this method's mean error, and its root-mean-square error in a change, were: density 1% low and 5% (45 cases); Young's modulus 18% low and 21% (29 cases); index 1% high and 3% (34 cases); dielectric constant κ 3% low and 37% (76 cases); Tauc gap 13% low and 23% (31 cases, and 1 with no value). Over amorphous materials of all sorts, they were 1% high and 2% for 50 bond lengths, and 1% high and 13% for 53 coordination numbers. No formation energy or thermal conductivity was compared.", "properties": {"density": {"bar": "met", "least_change_taken_as_resolved": "12%"}, "Young's modulus": {"bar": "missed, with an error in a change of 21% (23% among films), against a bar of 11% and 64% for predicting no change", "least_change_taken_as_resolved": "26%"}, "refractive index": {"bar": "missed, with an error in a change of 4.1% among films, against a bar of 3.5% and 19% for predicting no change", "least_change_taken_as_resolved": "7%"}, "dielectric constant κ": {"bar": "missed, with an error in a change of 37% (45% among films), against a bar of 15% and 90% for predicting no change", "least_change_taken_as_resolved": "57%"}, "Tauc gap": {"bar": "missed, with an error in a change of 23%, against a bar of 9% and 39% for predicting no change", "least_change_taken_as_resolved": "26%"}, "mean bond length": {"bar": "missed, with an error in a change of 2.7% among films, against a bar of 2% and 22% for predicting no change", "least_change_taken_as_resolved": "4%"}, "mean coordination number": {"bar": "missed, with an error in a change of 13% (15% among films), against a bar of 10% and 69% for predicting no change", "least_change_taken_as_resolved": "17%"}}}, "known_limit": "In the comparison with measurements, five of nine films with much La or Zr had a calculated κ of 1.6 to 1.8 times the measured one, though two of LaLuO₃ had a third too little. So a rise in κ that comes from adding either may not be real.", "atoms_in_the_cell": {"Mg": 8, "O": 66, "Si": 4, "Ta": 8, "Zr": 15}, "density_g_per_cm3": 5.656, "youngs_modulus_gpa": 126.63, "mean_coordination": 5.629, "mean_bond_length_angstrom": 2.034, "formation_energy_ev_per_atom": -3.305, "static_dielectric_constant": 22.267, "refractive_index": 2.047, "tauc_gap_ev": 5.009, "bulk_modulus_gpa": 109.035, "shear_modulus_gpa": 48.464, "electronic_dielectric_constant": 4.05, "hse06_gap_between_levels_at_gamma_ev": 4.936, "failures": [], "structure_from_the_learned_potential": {"cubic_cell_side_angstrom": 10.734, "positions_angstrom": {"Mg": [[4.139, 4.024, 8.345], [2.921, 9.947, 2.941], [9.266, 4.729, 5.824], [0.532, 3.95, 7.96], [3.351, 8.516, 0.18], [7.488, 6.023, 1.927], [10.326, 1.265, 10.299], [4.419, 2.815, 3.944]], "O": [[10.436, 5.18, 9.454], [8.94, 8.688, 0.086], [2.966, 6.566, 0.7], [0.007, 2.57, 2.315], [4.763, 9.828, 3.943], [7.412, 1.058, 6.887], [1.231, 0.198, 3.692], [7.342, 3.738, 0.156], [10.337, 8.383, 2.493], [9.252, 7.527, 4.798], [1.545, 3.306, 6.154], [2.342, 2.686, 3.803], [6.983, 7.046, 0.148], [6.967, 8.213, 8.194], [9.682, 7.751, 8.15], [5.454, 5.622, 1.886], [2.065, 6.946, 8.089], [7.403, 3.811, 5.049], [3.585, 7.585, 3.329], [6.02, 3.197, 2.739], [9.1, 3.473, 7.431], [9.385, 5.997, 1.179], [2.239, 9.445, 8.389], [0.16, 10.124, 9.639], [1.609, 1.488, 10.733], [5.294, 10.569, 7.789], [3.619, 3.819, 1.465], [6.563, 10.703, 2.093], [0.784, 8.221, 6.356], [10.187, 1.627, 5.241], [0.066, 5.586, 6.796], [5.213, 5.703, 7.488], [3.649, 10.596, 10.196], [0.499, 7.519, 10.446], [10.085, 0.143, 1.288], [7.759, 5.461, 8.984], [8.572, 1.689, 9.3], [8.112, 1.739, 3.485], [3.656, 0.937, 2.043], [10.626, 4.543, 4.333], [0.744, 0.192, 6.992], [1.61, 5.457, 2.855], [5.028, 4.91, 10.006], [8.796, 9.987, 3.865], [1.073, 4.176, 0.765], [2.301, 4.441, 8.812], [3.406, 0.855, 5.948], [7.747, 5.935, 6.435], [0.365, 2.024, 8.535], [5.226, 2.105, 0.131], [9.123, 10.005, 7.347], [8.346, 4.366, 2.768], [6.775, 8.926, 5.437], [6.228, 3.143, 8.139], [3.691, 4.744, 3.952], [4.77, 3.572, 5.992], [1.922, 9.312, 1.299], [5.701, 6.28, 4.674], [3.851, 8.284, 6.584], [5.684, 1.477, 4.781], [6.636, 10.464, 10.291], [2.291, 6.117, 5.616], [4.21, 7.837, 9.224], [3.658, 2.079, 8.273], [5.004, 9.036, 1.058], [7.697, 7.931, 2.681]], "Si": [[1.203, 6.683, 6.675], [9.055, 8.407, 3.481], [3.188, 8.182, 8.021], [7.469, 3.221, 3.506]], "Ta": [[4.918, 0.319, 0.725], [1.825, 4.512, 4.678], [0.128, 9.114, 0.784], [6.043, 4.999, 5.923], [3.582, 5.946, 2.425], [7.81, 3.468, 8.987], [5.505, 3.861, 0.81], [0.168, 9.281, 7.885]], "Zr": [[1.656, 1.342, 5.36], [5.181, 1.566, 6.79], [5.937, 6.628, 9.182], [7.097, 8.984, 0.943], [2.06, 2.501, 1.623], [4.86, 8.147, 4.928], [10.426, 4.651, 2.266], [2.258, 0.884, 8.889], [6.686, 10.696, 4.084], [10.034, 0.87, 3.233], [9.543, 1.42, 7.129], [7.094, 10.326, 8.355], [9.199, 6.686, 10.001], [8.255, 7.837, 6.541], [1.573, 5.611, 10.15]]}}, "structure_relaxed_by_dft": {"cubic_cell_side_angstrom": 10.705, "positions_angstrom": {"Mg": [[3.987, 4.284, 8.193], [2.858, 9.965, 2.951], [9.446, 4.845, 5.81], [0.551, 3.758, 7.837], [3.345, 8.501, 0.224], [7.47, 5.979, 2.029], [10.419, 1.177, 10.048], [4.346, 2.625, 3.48]], "O": [[9.893, 4.699, 9.422], [8.888, 8.626, 0.183], [2.998, 6.47, 0.577], [10.688, 2.577, 2.299], [4.647, 9.759, 4.002], [7.309, 0.984, 6.592], [1.221, 0.213, 3.695], [7.394, 3.766, 0.018], [10.29, 8.404, 2.549], [9.258, 7.608, 4.956], [1.581, 3.327, 6.111], [2.329, 2.609, 3.8], [6.967, 7.026, 0.244], [6.87, 8.307, 8.277], [9.607, 7.683, 8.147], [5.512, 5.498, 1.808], [2.184, 6.937, 8.144], [7.062, 3.651, 4.986], [3.666, 7.416, 3.245], [6.053, 3.065, 2.54], [9.293, 3.401, 7.177], [9.33, 5.939, 1.199], [2.158, 9.534, 8.299], [0.067, 9.948, 9.61], [1.65, 1.533, 10.594], [5.258, 0.1, 7.934], [3.645, 3.708, 1.4], [6.476, 10.63, 2.249], [0.859, 8.105, 6.395], [10.193, 1.781, 5.102], [0.182, 5.549, 6.956], [5.181, 5.949, 7.487], [3.682, 10.572, 10.233], [0.4, 7.369, 10.418], [10.128, 0.158, 1.237], [7.614, 5.67, 8.915], [8.623, 1.726, 9.054], [8.032, 1.681, 3.534], [3.678, 0.99, 2.087], [0.017, 4.667, 4.336], [0.35, 10.64, 6.537], [1.721, 5.333, 2.783], [4.975, 4.887, 9.896], [8.716, 9.989, 3.903], [1.002, 4.195, 0.714], [2.144, 4.425, 8.778], [3.104, 0.959, 6.596], [7.834, 5.829, 6.389], [0.592, 1.763, 8.224], [5.358, 2.005, 0.084], [8.927, 9.927, 7.425], [8.336, 4.339, 2.884], [6.673, 8.887, 5.472], [6.648, 3.489, 7.75], [3.824, 4.612, 3.872], [4.546, 3.739, 6.27], [1.903, 9.225, 1.313], [5.755, 6.22, 4.763], [3.816, 8.393, 6.563], [5.316, 1.485, 4.795], [6.698, 10.419, 10.4], [2.414, 6.046, 5.642], [4.19, 8.027, 9.217], [4.003, 2.358, 8.526], [5.005, 8.962, 1.086], [7.703, 7.841, 2.797]], "Si": [[1.338, 6.602, 6.733], [9.037, 8.407, 3.59], [3.165, 8.291, 8.0], [7.388, 3.16, 3.474]], "Ta": [[4.97, 0.297, 0.801], [1.978, 4.454, 4.627], [0.091, 9.078, 0.78], [6.065, 4.928, 6.069], [3.651, 5.799, 2.327], [8.212, 3.718, 8.876], [5.585, 3.788, 0.636], [0.113, 9.237, 7.795]], "Zr": [[1.574, 1.348, 5.43], [5.243, 1.819, 6.835], [5.806, 6.706, 9.251], [7.074, 8.935, 1.103], [1.992, 2.484, 1.535], [4.797, 8.018, 4.925], [10.394, 4.631, 2.3], [2.639, 0.996, 8.74], [6.553, 10.696, 4.285], [9.982, 0.857, 3.218], [9.398, 1.326, 6.917], [7.052, 10.37, 8.429], [9.021, 6.694, 10.03], [8.107, 7.785, 6.632], [1.519, 5.616, 10.14]]}}, "run_times": ["melt and quench on the learned potential PET-MAD-S 1.6 (with VASP's single points, to correct its pressure), 6 runs (97 to 101 atoms): 3,779 to 7,239 s each on 4 vCPUs (AMD EPYC, Intel Xeon).", "r²SCAN+rVV10 relaxation in VASP, 6 runs (97 to 101 atoms): 280 to 1,370 s each on 16 vCPUs (AMD EPYC, Intel Xeon).", "r²SCAN response to a field in VASP, 4 runs (97 to 101 atoms): 1,661 to 2,214 s each on 16 vCPUs (AMD EPYC).", "r²SCAN+rVV10 force constants in VASP, 4 runs (97 to 101 atoms): 488 to 745 s each on 16 vCPUs (AMD EPYC).", "r²SCAN+rVV10 elastic constants in VASP, 6 runs (97 to 101 atoms): 810 to 3,248 s each on 16 vCPUs (AMD EPYC).", "HSE06 levels in VASP, 4 runs (97 to 101 atoms): 220 to 297 s each on 16 vCPUs (AMD EPYC).", "r²SCAN optical spectrum in VASP, 4 runs (97 to 101 atoms): 513 to 915 s each on 16 vCPUs (AMD EPYC, Intel Xeon)."]}